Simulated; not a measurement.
{"formula": "CsMnCl3·2H2O", "space_group": "Pcca", "property": "dielectric response", "method": {"name": "r²SCAN+U (U = 1.7 eV on Mn) finite displacements for the vibrations and the Born charges, by forces and Berry phases, and HSE06 perturbation theory for the electronic permittivity, at 0 K, in its magnetic order", "program": "dft", "known_error": "In our tests of this method on magnetic insulators in which HSE06 gave a value, most of them with a U, the electronic permittivity was typically 5% from the measured one (12 crystals, whose mean errors reached 10%), and the static one typically 7% (15, many measured at room temperature, whose mean errors reached 21%), but no tested crystal was molecular or hydrogen-bonded."}, "notes": ["Perturbation theory here doesn't take r²SCAN with spin, so the electronic permittivity is HSE06's, on the same structure.", "Harmonic stretches of bonds to H lie several per cent above the real ones.", "Any group that turns in the real crystal, and would add to the static permittivity, is held here in one orientation.", "The indices and the reflectance, at normal incidence, hold well below the gap and above the vibrations, and the polarisability is by Clausius and Mossotti's relation. A single permittivity is a mean over directions, and the single index and the reflectance follow from the mean electronic permittivity. The principal indices are listed lowest first, and the birefringence is their spread.", "Tensors have x along a and y in the plane of a and b, and a Born tensor is that of the atom at its site's listed position, with a row for each direction of the field. An element's sites are numbered in the structure's order.", "The listed frequencies are harmonic, at Γ and transverse, with each degenerate set given once. Stability away from Γ wasn't calculated.", "The remaining notes are on the crystal's structure and ground state.", "In our tests on five chlorides and bromides, the gap in r²SCAN with a U was up to 1.5 eV too narrow.", "r²SCAN+U can choose the wrong magnetic order, or give one to a crystal that really has none."], "values": {"static_permittivity": 6.75, "electronic_permittivity": 2.62, "ionic_permittivity": 4.13, "refractive_index": 1.62, "principal_refractive_indices": [1.578, 1.617, 1.658], "birefringence": 0.08, "reflectance_below_the_gap": 0.056, "electronic_polarisability_Å3_per_formula_unit": 15.9, "static_permittivity_tensor": [[8.21, 0, 0], [0, 6.21, 0], [0, 0, 5.83]], "electronic_permittivity_tensor": [[2.75, 0, 0], [0, 2.49, 0], [0, 0, 2.61]], "born_charges_e": [{"site": "Cs", "mean": 1.32, "tensor": [[1.27, -0.09, 0], [-0.13, 1.45, 0], [0, 0, 1.24]]}, {"site": "Mn", "mean": 2.26, "tensor": [[2.5, 0, -0.11], [0, 2.06, 0], [0.09, 0, 2.23]]}, {"site": "O", "mean": -1.18, "tensor": [[-1.39, 0.13, 0.16], [0.11, -1.01, 0.24], [0.2, 0.23, -1.14]]}, {"site": "H1", "mean": 0.59, "tensor": [[0.51, 0.08, -0.31], [0.11, 0.36, -0.13], [-0.36, -0.14, 0.9]]}, {"site": "H2", "mean": 0.58, "tensor": [[1.11, -0.16, -0.02], [-0.17, 0.36, 0.02], [-0.04, 0.03, 0.28]]}, {"site": "Cl1", "mean": -1.14, "tensor": [[-1.64, -0.17, 0], [-0.21, -0.9, 0], [0, 0, -0.88]]}, {"site": "Cl2", "mean": -1.21, "tensor": [[-1.29, 0.08, 0], [0.07, -1.01, 0.16], [-0.02, 0.18, -1.33]]}], "infrared_active_frequencies_cm-1": [30, 42, 55, 67, 69, 78, 85, 91, 99, 106, 113, 119, 126, 128, 135, 144, 146, 168, 169, 173, 175, 201, 206, 207, 208, 233, 234, 312, 322, 335, 493, 504, 527, 604, 606, 612, 665, 667, 715, 1627, 1630, 1637, 3465, 3484, 3495, 3505, 3507, 3538], "permittivity_that_each_adds": [0.62, 0.26, 0.24, 0.07, 0.01, 0.5, 0.14, 0.0, 0.01, 0.09, 0.0, 0.0, 0.52, 0.1, 0.05, 0.08, 0.13, 0.01, 0.05, 0.18, 0.35, 0.05, 0.0, 0.0, 0.0, 0.28, 0.02, 0.0, 0.02, 0.03, 0.0, 0.08, 0.02, 0.0, 0.14, 0.0, 0.0, 0.01, 0.0, 0.0, 0.0, 0.01, 0.0, 0.01, 0.0, 0.01, 0.0, 0.01], "other_optical_frequencies_cm-1": [28, 35, 42, 42, 43, 45, 47, 65, 66, 71, 74, 76, 76, 93, 96, 98, 101, 103, 106, 111, 116, 126, 129, 130, 135, 136, 136, 143, 147, 150, 163, 164, 166, 167, 173, 184, 196, 199, 200, 206, 206, 215, 219, 222, 232, 235, 321, 326, 334, 336, 339, 495, 500, 505, 507, 534, 611, 628, 628, 660, 668, 684, 684, 693, 694, 714, 1629, 1629, 1632, 1634, 1651, 3466, 3474, 3475, 3476, 3481, 3504, 3504, 3536, 3543, 3554], "highest_polar_longitudinal_frequency_cm-1": 3558}, "structure": {"cell": {"a": 9.053, "b": 7.314, "c": 11.481}, "sites": [["Cs", "4d", 0.25, 0, 0.1482], ["Mn", "4c", 0, 0.4711, 0.25], ["O", "8f", 0.0705, 0.312, 0.87], ["H", "8f", 0.0227, 0.3069, 0.9462], ["H", "8f", 0.1766, 0.3016, 0.8847], ["Cl", "4e", 0.25, 0.5, 0.1499], ["Cl", "8f", 0.0896, 0.2268, 0.3915]], "relaxed_in": "r²SCAN+U (U = 1.7 eV on Mn)", "starting_structure": "a measured one from the Crystallography Open Database"}, "ground_state": {"method": "r²SCAN+U", "program": "dft", "energy_above_hull_meV_per_atom": 0, "magnetic_order": "antiferromagnetic"}, "notes_on_the_results": {"notes": ["Of the 4.13 that the ions add to the mean permittivity, 0.62 comes from the vibration at 30 cm⁻¹ (kinetic energy 78% Cs and 11% Cl), 0.52 from that at 126 cm⁻¹ (45% Cl and 43% Mn) and 0.50 from that at 78 cm⁻¹ (63% Cs and 22% Cl). The polar vibrations' mean frequency, weighted by what each adds and taken over inverse squares, is 61 cm⁻¹.", "The lowest optical vibration's kinetic energy is 92% Cs, and the highest one's 93% H.", "The structure's symmetry forbids piezoelectricity.", "For comparison, the crystal was relaxed again and calculated wholly in PBEsol, with a U of 3.9 eV on Mn. Its volume there is 3.2% smaller. Its gap on the k-mesh is then 4.34 eV. That gives a mean electronic permittivity of 2.87 and a static one of 7.88, with the lowest vibration at 25 cm⁻¹. That relaxation, and any run in PBEsol with phonons or Berry phases, count in this record's times, but not in its values."]}, "run_times": {"this_property": ["r²SCAN+U finite-difference Γ-point phonons with their ground state (44 atoms, 18 k-points, spin-polarised): 21 min on 16 vCPUs (AMD EPYC).", "r²SCAN+U single point with Berry-phase polarisation, 34 runs (44 atoms, 24 k-points, spin-polarised): 22 to 46 s each on 16 vCPUs (AMD EPYC), summing to 19 min.", "HSE06 single point (44 atoms, 4 k-points, spin-polarised): 84 s on 16 vCPUs (AMD EPYC).", "HSE06 DFPT permittivity and Born charges with their ground state (44 atoms, 4 k-points, further k-points of its own for the field's response, spin-polarised): 7.5 min on 32 vCPUs (AMD EPYC).", "PBEsol+U single point (44 atoms, 18 k-points, spin-polarised): 46 s on 4 vCPUs (AMD EPYC).", "PBEsol+U single point (44 atoms, 72 k-points, spin-polarised): 29 s on 16 vCPUs (AMD EPYC).", "PBEsol+U relaxation (44 atoms, 18 k-points, spin-polarised, 7 steps): 38 s on 16 vCPUs (AMD EPYC).", "PBEsol+U single point with band energies, 2 runs (44 atoms, 72 k-points, spin-polarised): 72 s (bands at 29 k-points) and 91 s (bands at 44 k-points) on 16 vCPUs (AMD EPYC).", "PBEsol+U DFPT Γ-point phonons, permittivity and Born charges with their ground state (44 atoms, 18 k-points, further k-points of its own for the field's response, spin-polarised): 6.0 min on 16 vCPUs (AMD EPYC).", "Together these used 18 vCPU-hours."]}}